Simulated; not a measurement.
{"formula": "YAsO", "space_group": "Imm2", "property": "optical response and colour of a metal", "method": {"name": "r²SCAN", "program": "dft", "known_error": "In our tests on 21 metals, its reflectance near 633 nm missed the measured one by 4 percentage points in the median, but by 19 to 28 in copper, TiN and AuAl₂, and in an earlier test by 38 in VN."}, "notes": ["The spectrum is that of independent particles, without local fields or spin–orbit coupling. The free electrons' damping isn't calculated, but taken as 0.1 eV. The transitions between bands are smeared by 0.1 eV, and their lifetimes, which would smooth peaks and dips, are left out.", "A reflectance is a flat surface's at normal incidence, and the colour is that of its mirror reflection in daylight. They and ε are means over polarisations. The film is free-standing and has that mean ε, and the sunlight is AM1.5G. The sphere is far smaller than the wavelength, and a value for a range is a mean over photon energy. The dip is the lowest clear local minimum from 390 to 750 nm, and its place is only rough.", "The lowest plasmon is taken as the first energy at which ε₁ rises through zero with an ε₂ under 2, or under 5 if that zero is sharp. The strongest peak of energy loss can lie far higher."], "values": {"unscreened_plasma_energy_of_free_electrons_eV": 3.62, "least_unscreened_plasma_energy_over_polarisations_eV": 1.05, "polarisation_of_plasmon_and_onset": "along a", "lowest_plasmon_eV": 1.07, "interband_onset_eV": null, "width_of_clear_window_above_plasmon_eV": 0.0, "reflectance_percent": {"450 nm": 43, "550 nm": 51, "633 nm": 46, "650 nm": 44}, "permittivity_at_633_nm": {"ε1": 7.2, "ε2": 20}, "dip_in_reflectance": {"wavelength_nm": 420, "reflectance_percent": 35}, "interband_ε2": {"0.5 eV": 0.55, "0.75 eV": 0.4, "1 eV": 0.72, "1.25 eV": 8.4, "1.5 eV": 15, "2 eV": 22, "3 eV": 5.9, "5 eV": 5.1}, "colour_CIELAB": {"L*": 76, "a*": -5, "b*": 8, "C*": 9}, "sunlight_absorbed_by_an_opaque_piece_percent": 57, "daylight_through_a_10_nm_film_percent": 32, "width_of_hyperbolic_range_eV": 0.55, "absorption_of_a_small_sphere_in_water_um2_per_um3": {"400 to 700 nm": 15, "700 to 1350 nm": 3.3}, "mean_interband_ε2_from_800_to_2500_nm": 4.8}, "structure": {"cell": {"a": 3.938, "b": 14.19, "c": 3.96}, "sites": [["Y", "4d", 0, 0.174, 0], ["As", "2a", 0, 0, 0.4982], ["As", "2b", 0, 0.5, 0.4138], ["O", "4d", 0, 0.2494, 0.5005]], "relaxed_in": "r²SCAN", "starting_structure": "a guess, made by putting other elements into another crystal's structure, and relaxing or resizing it with learned potentials"}, "ground_state": {"method": "r²SCAN", "program": "dft", "energy_above_hull_meV_per_atom": 8, "magnetic_order": "none"}, "notes_on_the_results": {"notes": ["The free electrons' plasma energy is 3.62 eV (5.4 along a, 1.1 along b and 3.0 along c). The plasmon is given for light polarised along a, where the crystal conducts best. With the transitions between bands, the lowest plasmon lies at 1.07 eV, where that polarisation's ε₁ rises through zero and ε₂, with the free electrons' part, is 4.5. With such a loss a zero counts only if its width is under a fifth of its energy, and this one's width is 0.09 eV, which depends on the assumed damping. By axis, the lowest plasmons are: 1.07 eV along a, 0.42 eV along b and 0.68 eV along c.", "Up to 8 eV, the mean ε₂ of the transitions between bands has local peaks of 22 at 2.0 eV and 7.2 at 5.9 eV. For light polarised along a, the ε₂ of the transitions between bands is already over 1 at 0.3 eV, the lowest energy that is looked at, so no onset is given. But it falls under 1 higher up. Counting only energies below 5 eV, it stays there longest from 0.55 eV, and that stretch ends at 0.98 eV. It is over 1 at the plasmon, so no clear window, in which it would stay under 1, opens there.", "At 633 nm, by axis, ε is −4.4 + 26i along a, 6.2 + 0.09i along b and 20 + 35i along c. Depending on the polarisation, it reflects 61% along a, 18% along b and 58% along c, a contrast of 43 points.", "Between 0.5 and 5 eV, a small sphere of it in water absorbs with its most prominent peak at 1.03 eV, where its cross-section for each volume is 9.2 μm² per μm³ and ε is −3.9 + 4.1i for the polarisation that absorbs most. By 5 eV that cross-section has risen further, to 50. The sphere's plasmon needs ε₁ near −3.5 and a small ε₂.", "From 0.47 eV to 1.02 eV the crystal is hyperbolic: ε₁ is negative for one polarisation and positive for another, and in both larger in size than ε₂. The loss matters least at 0.66 eV, where ε is −53 + 11i along a, 3.5 + 0.38i along b and −1.3 + 3.7i along c. Its lower end is set by the positive ε₁, and just beyond it ε is 0.95 + 1.1i along b. Its upper end is set by the negative ε₁, and just beyond it ε is −3.9 + 4.1i along a. The next widest such range is from 2.24 to 2.67 eV."]}, "run_times": {"this_property": ["r²SCAN single point with independent-particle optics (6 atoms, 512 k-points, 43 empty bands): 51 min on 4 vCPUs (AMD EPYC)."]}}